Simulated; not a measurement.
{"formula": "Ca2Cu4InSn3", "space_group": "P-4m2", "property": "plasma frequency and Fermi velocity", "method": {"name": "r²SCAN", "program": "The DFT code and BoltzTraP2 26.3.1", "known_error": "In our tests on 28 metals, its plasma frequencies missed the measured ones by 13% in the median and were mostly too high, most of all in the magnets Fe and FeSn, at 1.7 and 2.6 times the measured."}, "notes": ["BoltzTraP2 interpolated the bands from 654 irreducible k-points. The sums over the Fermi surface are at 300 K, without spin–orbit coupling. The plasma frequency is Drude's, unscreened. All electrons are taken to have one mean free path λ, which isn't calculated. Correlations that make electrons heavier are left out."], "values": {"plasma_frequency_eV": 5.64, "rms_fermi_velocity_1e5_m_per_s": 8.27, "resistivity_times_mean_free_path_1e-16_ohm_m2": 13.1, "lowest_plasma_frequency_eV": 5.33, "highest_plasma_frequency_eV": 5.79, "resistivity_times_mean_free_path_along_best_axis_1e-16_ohm_m2": 12.0, "resistivity_times_mean_free_path_along_worst_axis_1e-16_ohm_m2": 15.8}, "structure": {"cell": {"a": 4.388, "c": 10.818}, "sites": [["Ca", "2g", 0, 0.5, 0.2378], ["Cu", "1a", 0, 0, 0], ["Cu", "1b", 0.5, 0.5, 0], ["Cu", "2g", 0, 0.5, 0.6383], ["In", "1c", 0.5, 0.5, 0.5], ["Sn", "1d", 0, 0, 0.5], ["Sn", "2g", 0, 0.5, 0.8722]], "relaxed_in": "r²SCAN", "starting_structure": "a calculated one from the Alexandria database"}, "ground_state": {"method": "r²SCAN", "program": "dft", "energy_above_hull_meV_per_atom": 28, "magnetic_order": "none"}, "notes_on_the_results": {"notes": ["The plasma frequency is 5.79 eV in the ab plane and 5.33 along c, with a root mean square of 5.64. On their own k-mesh, these sums have 0.37 states per eV and atom at the Fermi level.", "The resistivity times λ is 12.0 × 10⁻¹⁶ Ω m² in the ab plane and 15.8 along c, with a harmonic mean of 13.1."]}, "run_times": {"this_property": ["r²SCAN single point with band energies (10 atoms, 256 k-points, bands at 50 k-points): 35 s on 4 vCPUs (AMD EPYC).", "r²SCAN single point with band energies, 6 runs (10 atoms, 256 k-points): from 16 s (bands at 105 k-points) to 34 s (bands at 320 k-points) on 16 vCPUs (AMD EPYC), summing to 2.9 min.", "BoltzTraP2, band interpolation and Boltzmann transport, 4 runs (10 atoms, 6 bands): from 8 s (105 irreducible k-points) to 12 s (252 irreducible k-points) on 4 vCPUs (AMD EPYC), summing to 39 s.", "Together these used 51 vCPU-minutes."]}}